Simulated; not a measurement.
{"step": "Rh(MeCp)(chd)* → Rh(MeCp)* + chd*", "covered_by": "H*, 16 in the cell, or 10.2 a nm²", "abbreviations": {"MeCp": "methylcyclopentadienyl, C6H7", "chd": "1,3-cyclohexadiene, C6H8"}, "face": "Rh(111)", "about": "Part of a network of reactions for the thermal atomic layer deposition of Rh on itself. The slab was cut from the crystal at rev-vdW-DF2's lattice (a = 3.811 Å), and is 6.6 Å thick, with its lowest 50% of atoms held. In rev-vdW-DF2's tests of this slab with Cl, CO and an adatom, a finer k-mesh than the energies' moved an energy of adsorption by up to 0.01 eV (0.6%), a wider cell (where the site was the same) by 0.04 eV (2.1%), and more held layers by 0.06 eV (3.0%), where the percentages are of those energies' mean size. The clean slab has no moment in rev-vdW-DF2, but r²SCAN+rVV10 has a magnetic state that is 3 meV an atom lower, which isn't used.", "method": "Plane-wave PAW DFT in our DFT code. rev-vdW-DF2 made the structures and vibrations, from starts that learned potentials proposed, and r²SCAN+rVV10, optB88-vdW and RPBE are single points on those structures. optB88-vdW is close kin to rev-vdW-DF2, so their agreement shows little. RPBE has no dispersion, so it binds large fragments too weakly, to the slab and to each other. A star marks what is adsorbed. Energies are electronic, with no zero-point energy unless they say so. PET-MAD ran with D3 dispersion. The slab is Rh100, with its lowest 50 atoms held, in a cell of 1.57 nm² by 27.5 Å, with a dipole correction. Its k-mesh is 2×2 shifted for structures and 3×3 for energies, which are extrapolated from a Gaussian smearing of 0.2 eV. Each energy had a search for lower electronic states. rev-vdW-DF2's also tested for a magnet, and the other methods have spin only where it found one. In a bond or a structure the slab's atoms are marked (s) and the layer's (l), and z is from the slab's highest atom under the layer alone. Atoms count as bonded within 1.22 times the sum of their covalent radii plus 0.1 Å, and hollows of different stacking aren't told apart. Wavenumbers are with the slab held still, so by the reduced mass the stretch of a bond to one of its atoms is too low, by up to about half where that atom is much the lighter. The layer is held still too, so the stretch of a heavy atom's bond to one of its light atoms can be several times too low. The layer's copies are spectators, and whatever the equation names is added to them. Every structure has that same count, which stay whole on the slab but are arranged anew, and its energy is taken against the layer alone, as its own search arranged it, which needn't be the lowest way. What is added can squeeze the spectators into the rest of a small cell, which can cost more than on a wide face at this coverage. Only a metal atom that is added, bare or in a complex, may bond to spectators, and not if one of its ligands is their like. Any other bond to one counts as another species, and so as another step. Whether such a layer would form, or last at a process's temperature, isn't tested here. Each reactant and product is at its lowest found, in a cell of its own with the whole layer. But Rh(MeCp)(chd)* was sought by landing the free molecule, so a lower form may lie behind a barrier. A path may pass through such a form, and the values still count from the given one.", "the_layer_alone_in_rev-vdW-DF2": {"copies_by_their_bonds": {"H to 3 Rh": 16}}, "search": "The learned potential PET-MAD began 32 scans, tried tops in 80 further arrangements of the spectators, and refined the lowest. DFT tried 1 of its lowest paths, and a lower one may exist. Moves between sites, of the spectators too, are taken to be faster than the step.", "known_errors": ["Against 15 barriers of small molecules on Ru, Rh, Ir and NiAl, derived from measurements (three are those of functionals that match molecular beams, one of them RPBE), the mean absolute error was 0.41 eV (46% of the mean size) in rev-vdW-DF2, 0.50 (55%) in r²SCAN+rVV10, 0.35 (39%) in optB88-vdW and 0.16 (18%) in RPBE. On average rev-vdW-DF2 put the 7 from the gas 0.56 eV (77%) too low, the 5 splittings on the surface 0.29 eV (31%) too low and the 3 recombinations 0.28 eV (22%) too high. In rev-vdW-DF2, 29 differences between them of over 0.2 eV (0.87 on average) were 58% off, and 86% had the right sign. So rev-vdW-DF2 missed our pass mark (0.2 eV and 25%, with differences under 50% off and 85% right in sign). RPBE met it. Trends between faces are barely tested. No measured case had a halogen, a precursor or a large ligand, or was on Mo or a silicide.", "In all 26 whole reactions that were checked against tabulated enthalpies (of metal halides, carbonyls and RuO₄), all four methods put the way from the gaseous precursor to the film too far uphill, by a mean 1.6 to 1.9 eV a molecule (47% to 57% of the mean size). Their spread doesn't show this error, and how it's shared among the steps is unknown.", "That check is of clean faces. Among spectators only two values were checked, water's binding among O on Ru and CO's barrier to burning among O on Rh (with 0.44 of a layer, against the measured 0.5), and the mean absolute error was 0.18 eV (20% of the mean size) in rev-vdW-DF2, 0.33 (37%) in r²SCAN+rVV10, 0.18 (21%) in optB88-vdW and 0.27 (30%) in RPBE. These are too few for a pass.", "A lower arrangement may exist. A fragment that is no step's reactant has seldom had such a start.", "Of 161 random states and tops on covered faces, a search twice as long from another seed found one lower by over 0.1 eV for 29 (18%), by 1.12 eV at most, and only a higher one for 25. It found one for 1 of the 2 that had none.", "In 14 random cases with no spin in the narrower cells, VASP's r²SCAN+rVV10 gave the saddles' heights over their two ends within 0.008 eV of this program's on average (1.0% of their mean size), and 0.04 eV at worst."], "outcome": "The top is a saddle that was converged on DFT's forces, with a negative curvature along its mode. DFT relaxations from its two sides gave the structures before and after it. Those could stop at 0.05 eV/Å, so either may be a shelf and no true minimum. The saddle's mode hardly changes the reacting Rh–C distance, so it's mainly another motion, such as a turn, a slide or an approach to the slab.", "top_above_the_reactants_eV": {"covered": {"rev-vdW-DF2": 1.4, "r²SCAN+rVV10": 1.54, "optB88-vdW": 1.33, "RPBE": 1.54, "range": "0.21 eV, 14% of their mean size (0.21 eV without RPBE)"}, "clean": {"rev-vdW-DF2": 0.96, "r²SCAN+rVV10": 1.06, "optB88-vdW": 0.94, "RPBE": 1.14}}, "top_above_the_free_molecule_eV": {"covered": {"rev-vdW-DF2": 0.18, "r²SCAN+rVV10": -0.07, "optB88-vdW": 0.05, "RPBE": 2.07, "range": "2.14 eV, 361% of their mean size (0.25 eV without RPBE)", "signs": "differ"}, "clean": {"rev-vdW-DF2": -0.39, "r²SCAN+rVV10": -0.67, "optB88-vdW": -0.43, "RPBE": 1.65}}, "rise_of_the_top_from_the_clean_face_eV": {"rev-vdW-DF2": 0.57, "r²SCAN+rVV10": 0.61, "optB88-vdW": 0.48, "RPBE": 0.42, "range": "0.19 eV, 37% of their mean size (0.13 eV without RPBE)", "signs": "agree"}, "rates": {"about": "By transition-state theory, at kT/h over the highest in free energy of the top and the two sides, with no tunnelling, diffusion or count of equivalent paths. Where two fragments meet, a constant is per site, and is to be multiplied by both coverages. The adsorbate's atoms vibrate harmonically on a rigid slab, with imaginary modes and those under 50 cm⁻¹ raised to that, which understates the entropy of what is loosely bound. They leave out the layer's own vibrations and the entropy of its arrangements. The products apart have no energy here, so no rise to them is counted.", "°C": [200, 300, 400], "forward": {"rev-vdW-DF2_zero_point_change_to_the_top_eV": -0.1, "rev-vdW-DF2_prefactor_over_the_top_at_300_°C_per_s": "2.4e+12", "log10_rate_constant_per_s": {"rev-vdW-DF2": [-1.5, 0.9, 2.7], "r²SCAN+rVV10": [-3.0, -0.3, 1.6], "optB88-vdW": [-0.8, 1.6, 3.2], "RPBE": [-3.0, -0.3, 1.6], "range": [2.2, 1.9, 1.6], "range_without_RPBE": [2.2, 1.9, 1.6]}}, "from_the_gas": {"about": "Of an ideal gas that is trapped at every collision, and then either leaves or takes this step, on 15 sites a nm². It assumes a free way to where the path begins, which may be a ready hole in the layer, so the real chance may be orders of magnitude lower.", "collisions_per_site_and_s_at_10_Pa": [5000.0, 4500.0, 4200.0], "log10_chance_per_collision_if_the_way_in_is_free": {"rev-vdW-DF2": [-6.1, -5.8, -5.6], "r²SCAN+rVV10": [-3.4, -3.6, -3.7], "optB88-vdW": [-4.7, -4.7, -4.6], "RPBE": [-26.2, -22.4, -19.7], "range": [22.8, 18.8, 16.0], "range_without_RPBE": [2.7, 2.2, 1.9]}}}, "in_rev-vdW-DF2": {"apart": {"Rh(MeCp)(chd)*": "C to 1 Rh (×2)"}, "along_the_path": {"before": {"eV_against_the_top_on_the_structures_mesh": -1.11, "parting_Rh1–C17_Å": 2.12, "bonded": "C to 1 Rh; H to 1 Rh"}, "top": {"eV_against_the_top_on_the_structures_mesh": 0.0, "parting_Rh1–C17_Å": 2.19, "bonded": "C to 1 Rh (×2)"}, "after": {"eV_against_the_top_on_the_structures_mesh": -2.72, "parting_Rh1–C17_Å": 4.32, "bonded": "Rh to 3 Rh; C to 1 Rh (×4)"}}, "at_the_top": {"bonds_to_the_slab_Å": {"C15–Rh(s)": [2.1], "C27–Rh(s)": [2.16]}, "own_bonds_Å": {"Rh1–C6": 2.22, "C2–C6": 1.49, "Rh1–C7": 2.23, "C6–C7": 1.43, "Rh1–C9": 2.2, "C7–C9": 1.45, "Rh1–C11": 2.23, "C9–C11": 1.43, "Rh1–C13": 2.17, "C6–C13": 1.45, "C11–C13": 1.43, "Rh1–C15": 2.2, "Rh1–H16": 1.87, "C15–H16": 1.22, "Rh1–C17": 2.19, "C15–C17": 1.47, "C17–C19": 1.37, "C19–C21": 1.49, "C21–C24": 1.53, "C15–C27": 1.48, "C24–C27": 1.53}, "bader_charge_e": 0.32, "bader_charges_e": {"Rh1": 0.41, "C2": 0.04, "C6": -0.04, "C7": -0.08, "C9": -0.09, "C11": -0.07, "C13": -0.09, "C15": -0.21, "C17": -0.11, "C19": -0.02, "C21": 0.04, "C24": 0.05, "C27": -0.07}, "work_function_eV": {"the_layer_alone": 5.46, "with_it": 3.94}, "wavenumbers_cm-1": "108i 29 34 48 54 67 71 88 146 152 167 205 214 263 290 318 329 359 376 439 491 516 523 530 563 609 640 699 729 776 781 796 802 847 862 876 878 892 896 942 958 963 995 1000 1006 1029 1036 1072 1087 1116 1141 1195 1205 1216 1233 1263 1310 1320 1325 1347 1364 1365 1368 1388 1415 1426 1432 1460 1524 1863 2821 2842 2881 2929 2934 2971 2983 2985 3015 3064 3119 3128 3139 3152", "to_the_nearest_spectators_Å": ["H4–H(l) 2.29", "H23–H(l) 2.38", "H14–H(l) 2.40"], "structure_Å": "Rh1 0.00 0.00 3.55; C2 3.27 -0.39 4.06; H3 4.00 -1.03 4.59; H4 3.44 -0.53 2.98; H5 3.48 0.65 4.31; C6 1.88 -0.78 4.44; C7 1.09 -0.23 5.48; H8 1.37 0.60 6.13; C9 -0.17 -0.94 5.53; H10 -0.99 -0.74 6.21; C11 -0.13 -1.98 4.55; H12 -0.92 -2.69 4.33; C13 1.10 -1.85 3.84; H14 1.43 -2.47 3.01; C15 0.11 1.55 1.99; H16 0.45 0.40 1.78; C17 -1.14 1.68 2.74; H18 -2.01 1.06 2.46; C19 -1.27 2.65 3.70; H20 -2.20 2.69 4.28; C21 -0.31 3.78 3.80; H22 -0.30 4.21 4.81; H23 -0.72 4.57 3.14; C24 1.11 3.44 3.35; H25 1.61 2.88 4.17; H26 1.70 4.36 3.20; C27 1.19 2.54 2.11; H28 2.18 2.05 2.08; Rh(s) -0.15 1.19 -0.07; Rh(s) 1.19 3.45 0.15; H(l) 3.89 0.42 0.94; H(l) -1.52 5.06 0.94; H(l) 2.51 -1.90 0.95"}}, "notes": ["On the clean face, the saddle's mode hardly changes the reacting Rh–C distance, so it's mainly another motion, such as a turn, a slide or an approach to the slab.", "In RPBE the reactant lies above the free molecule at this structure, so barriers and rates from that state mean little there."], "doubts": ["The barrier to getting through the layer from the gas has no estimate here, and may be what limits this step.", "Some of these results are doubtful; see the notes after them."], "notes_on_the_results": {"doubts": ["The clean face's top has a moment, but r²SCAN+rVV10 would make the whole slab a magnet. So that method ran without spin, and its energy includes rev-vdW-DF2's change with spin, of -0.02 eV."]}, "run_times": ["a search for a fragment's layers with the learned potential PET-MAD (137 atoms): 1,607 s on 16 vCPUs (AMD EPYC).", "anneals by molecular dynamics, and relaxations with a learned potential, and not DFT (116 atoms): 69 s on one shared H100.", "relaxations with a learned potential, and not DFT (116 atoms): 1 s on one shared H100.", "rev-vdW-DF2 relaxation of a slab in our DFT code, 4 runs (116 atoms): 57 to 90 s each on 16 vCPUs (AMD EPYC).", "rev-vdW-DF2 single point on a slab in our DFT code, with a search for lower electronic states, 4 runs (116 to 144 atoms): 74 to 1,194 s each on 16 vCPUs (AMD EPYC).", "a search for a fragment's poses with the learned potential PET-MAD (128 atoms): 1,132 s on 16 vCPUs (AMD EPYC).", "a search for a step's saddles with the learned potential PET-MAD, 2 runs (128 to 144 atoms): 3,993 to 11,138 s each on 16 vCPUs (Intel Xeon).", "a search for a fragment's poses among spectators with the learned potential PET-MAD (144 atoms): 492 s on 16 vCPUs (AMD EPYC).", "rev-vdW-DF2 search for a saddle and its ends in our DFT code, with the learned potential PET-MAD choosing the steps (144 atoms): 3,462 s on 16 vCPUs (Intel Xeon).", "r²SCAN+rVV10 single point on a slab in our DFT code, with a search for lower electronic states, 2 runs (116 to 144 atoms): 448 to 533 s each on 16 vCPUs (AMD EPYC).", "optB88-vdW single point on a slab in our DFT code, with a search for lower electronic states, 2 runs (116 to 144 atoms): 119 to 134 s each on 16 vCPUs (AMD EPYC).", "RPBE single point on a slab in our DFT code, with a search for lower electronic states, 2 runs (116 to 144 atoms): 121 to 127 s each on 16 vCPUs (AMD EPYC).", "rev-vdW-DF2 force constants of an adsorbate by finite differences in our DFT code, 5 runs (144 atoms): 1,104 to 1,766 s each on 16 vCPUs (AMD EPYC)."]}